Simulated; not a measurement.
{"formula": "Ta2Nb6W", "space_group": "P-1", "property": "Bader charges", "method": {"name": "r²SCAN, with Bader's analysis of the density", "program": "our DFT code", "known_error": "In our tests on over 100 crystals, our DFT code's and VASP's mean charges of an element differed by 0.01 e in the median, and by about 0.3 e at most, in perchlorates, where our DFT code's match a calculation with all the electrons."}, "notes": ["A Bader charge is not an oxidation state: in a salt it's usually smaller, and in an alloy it also counts how the atoms share the space.", "Our own script averages the atoms' charges, and gives any maximum of the density on a bond between two like atoms of a non-metal or metalloid to those atoms.", "Electrons between the atoms, as in an electride, count as an atom's unless the density has a maximum there.", "The values leave out spin–orbit coupling."], "structure": {"cell": {"a": 2.85, "b": 7.148, "c": 8.06, "alpha": 79.01, "beta": 90.07, "gamma": 82.2}, "sites": [["Ta", "2i", 0.1212, 0.6663, 0.555], ["Nb", "2i", 0.225, 0.3301, 0.1099], ["Nb", "2i", 0.3446, 0.9987, 0.6701], ["Nb", "2i", 0.4373, 0.6723, 0.2196], ["W", "1a", 0, 0, 0]], "relaxed_in": "r²SCAN", "starting_structure": "a calculated one from the Alexandria database"}, "values": {"mean_charges_e": {"Ta": -0.14, "Nb": 0.18, "W": -0.81}, "mean_basin_volumes_Å3": {"Ta": 18.8, "Nb": 16.9, "W": 20.4}}, "ground_state": {"method": "r²SCAN", "program": "our DFT code", "energy_above_hull_meV_per_atom": 22, "magnetic_order": "none"}, "run_times": {"this_property": ["Our DFT code, r²SCAN single point with Bader charges (9 atoms, 600 k-points): 22 s on 16 vCPUs (AMD EPYC)."]}}